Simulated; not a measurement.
{"formula": "In4VCl6", "space_group": "P4/mnc", "property": "altermagnetism and spin splitting", "method": {"name": "r²SCAN+U+rVV10 (U = 1 eV on V)", "program": "dft", "known_error": "Its classing of a given order agreed with a second analysis for all 137 antiferromagnets in our tests, and r²SCAN overstated the largest splitting by 40% in the one metal that we set against photoemission (Yang et al., arXiv:2405.12575)."}, "notes": ["These values belong to the calculated collinear order, which may well not be the real one, and another order would have others.", "In the calculated order, spins are opposed in all of the V–V pairs at 7.29 Å and in none at 8.11 Å. The real crystal's pattern can be another.", "The remaining notes are on the crystal's structure and ground state.", "In our tests on five chlorides and bromides, the gap in r²SCAN with a U was up to 1.5 eV too narrow.", "r²SCAN+U+rVV10 can choose the wrong magnetic order, or give one to a crystal that really has none."], "caution": "Some of these results are doubtful; see the notes after them.", "structure": {"cell": {"a": 8.114, "c": 8.979}, "sites": [["In", "8g", 0.146, 0.646, 0.25], ["V", "2a", 0, 0, 0], ["Cl", "4e", 0, 0, 0.2775], ["Cl", "8h", 0.1453, 0.2747, 0]], "relaxed_in": "r²SCAN+U+rVV10 (U = 1 eV on V)", "starting_structure": "a calculated one from the Alexandria database"}, "values": {"is_altermagnet": true, "largest_spin_moment_within_a_sphere_μB": 2.48, "wave_type": "g", "mean_splitting_in_the_top_1_eV_of_filled_states_eV": 0.014, "mean_splitting_in_the_bottom_1_eV_of_empty_states_eV": 0.011, "largest_splitting_in_those_filled_states_eV": 0.102, "is_clearly_below_other_sorts_of_order": false, "best_other_order_less_best_altermagnet_meV_per_magnetic_atom": 0.2}, "ground_state": {"method": "r²SCAN+U+rVV10", "program": "dft", "energy_above_hull_meV_per_atom": 13, "magnetic_order": "antiferromagnetic"}, "notes_on_the_results": {"notes": ["It is an altermagnet, of g-wave type. No translation or inversion takes one spin's atoms to the other's, but a twofold rotation does. So the two spins' bands are split, with a sign that changes across four surfaces through Γ. Of the orders that were searched, the best that isn't an altermagnet lies within 0.5 meV per V of it, which is too close to rank. That compares the best order of each sort on the structure and k-points of the search's rougher runs, and so leaves out what each gains by relaxing. An order that alternates from cell to cell is no altermagnet. For each of the 5 distinct ways to double the cell, the one that is most like this order was also run, with no atom moved from this order's own relaxed structure. The lowest of those, which alternates across the (111) planes, lies within 0.5 meV per V of it, which is too close to rank. The energy that is given for the best other order counts the lowest of the doubled cells too.", "The splittings leave out spin–orbit coupling, and are between each band and the same band of the other spin at its k-point. A mean splitting is over a mesh of 251 k-points that is skewed to keep off the planes where symmetry allows no splitting. The largest splitting found in the top 1 eV of the filled states is 0.10 eV, between −0.76 and −0.66 eV from the valence top, at a point near k = (0.36, 0.11, 0.12). Bands are paired in order of energy, which understates a splitting where they cross. Here k is in the reciprocal axes of the conventional cell.", "The remaining notes are on the crystal's structure and ground state.", "The spins lie 7.3 Å or more apart and hardly couple, so they would be paramagnetic at all but the lowest temperatures."]}, "run_times": {"this_property": ["r²SCAN+U+rVV10 single point with band energies (22 atoms, 5×5×5 k-mesh, bands at 125 k-points, spin-polarised): 85 s on 16 vCPUs (Intel Xeon).", "r²SCAN+U+rVV10 single point, 6 runs (spin-polarised): from 11 s to 1.9 min (both of those: 44 atoms, 16 k-points) on 16 vCPUs, summing to 4.0 min.", "Together these used 87 vCPU-minutes."]}}